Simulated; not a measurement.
{"formula": "Ti2Ni9Rh", "space_group": "P4/mmm", "property": "vacancy", "of": {"defect": "Ti vacancy", "charge": 0}, "method": {"name": "r²SCAN supercell, relaxed in a fixed cell", "program": "dft", "known_error": "In 25 pure metals the vacancy's energy was 0.3 eV from the measured one on average and up to 1.1 eV off; no alloy or metallic compound was checked, and of magnetic compounds only two oxides, whose O vacancies were 0.3 and 0.9 eV too high."}, "notes": ["It is in an antiferromagnetic supercell of 192 atoms that repeats every 10.1 Å.", "In the compound the chemical potential of Ti is at most its element's, and wherever it is lower, the vacancy costs less by as much.", "The remaining notes are on the crystal's structure and ground state.", "r²SCAN can give a metal moments that are too large, or that the real one lacks, and can choose the wrong order."], "caution": "The crystal's structure or ground state is in some doubt; see the notes after the results.", "values": {"formation_energy_with_its_atom_put_in_its_element_eV": 3.19, "the_same_with_no_atom_moved_eV": 3.33, "element_as": "ω-Ti (space group P6/mmm, lower in r²SCAN than its usual form)", "change_of_net_moment_muB": 1.4}, "structure": {"cell": {"a": 3.57, "c": 10.782}, "sites": [["Ti", "2g", 0, 0, 0.3332], ["Ni", "1c", 0.5, 0.5, 0], ["Ni", "2e", 0, 0.5, 0.5], ["Ni", "2h", 0.5, 0.5, 0.3351], ["Ni", "4i", 0, 0.5, 0.1685], ["Rh", "1a", 0, 0, 0]], "relaxed_in": "r²SCAN", "starting_structure": "a calculated one from the Alexandria database"}, "ground_state": {"method": "r²SCAN", "program": "dft", "energy_above_hull_meV_per_atom": 85, "magnetic_order": "antiferromagnetic", "kind_of_order_is_decided_in_this_method": false}, "notes_on_the_results": {"notes": ["Relaxing moves the nearest atoms: 12 Ni by 0.04 Å inwards.", "A learned potential (PET-OMat) gave DFT its first guess, and found no other low minimum by pushing the atoms around this vacancy.", "The remaining notes are on the crystal's structure and ground state.", "The magnetic order is undecided, since the lowest states are too close to rank with confidence.", "The ground state leaves out spin–orbit coupling, which is strong on Rh, and can change or remove the moments, and with them the order and any gap."]}, "run_times": {"this_property": ["Choice of a supercell: 1 s on 16 vCPUs (AMD EPYC).", "The learned potential PET-OMat, relaxations of a supercell with a vacancy (191 atoms, 1 defect position): 62 s on 16 vCPUs (AMD EPYC).", "r²SCAN relaxation in a fixed cell, 2 runs (8 k-points, spin-polarised): 7.6 min (191 atoms, 3 steps) and 8.4 min (192 atoms, 4 steps) on 16 vCPUs (Intel Xeon).", "r²SCAN single point, 2 runs (spin-polarised): 44 s (24 atoms, 512 k-points) and 3.6 min (191 atoms, 8 k-points) on 16 vCPUs (AMD EPYC).", "r²SCAN single point (24 atoms, 64 k-points, spin-polarised): 50 s on 4 vCPUs (Intel Xeon).", "r²SCAN single point (191 atoms, 64 k-points, spin-polarised): 24 min on 32 vCPUs (Intel Xeon).", "Together these used 18 vCPU-hours.", "Its runs, timed or not, include those on the perfect crystal, but not any shared ones behind its element's energy."]}}